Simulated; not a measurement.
{"property": "migration barrier of a dopant or an impurity", "host": "ZrO2", "host_structure": "tetragonal", "guest": "N", "defect": "interstitial N", "charge": -3, "unpaired_electrons": 0, "choice_of_charge": "A rough first look in r²SCAN tried the charges +3, +1, −1 and −3. This one was taken as the lowest of those over part of the gap. It needn't be the stable one at a given Fermi level.", "definition": "The highest point of the lowest path that was found on which the guest can travel without end in at least one direction, counted from the defect's lowest form (a form is a relaxed local minimum), at a fixed charge and spin. As for diffusion in equilibrium, the path needn't pass through that form, though a guest that starts there has to get out of it first. The guest may take a host atom's site while that atom stays beside it (within 3.3 Å for the lowest form, unless the path has a lower one, and about 4.7 Å on the way, or 0.3 Å more in the larger cell). It leaves out the energy to form the defect, and any trapping at others.", "method": "Plane-wave PAW DFT in our DFT code, on the host's r²SCAN lattice, with the supercell fixed and all atoms free. Forms were relaxed from many starts and joined by climbing-image elastic bands, in r²SCAN at 420 eV, in 96 sites with one mean-value k-point. The search then went on from its low forms and hops in 216 sites with the Γ point. In all it took 120 relaxations and 77 bands in r²SCAN. r²SCAN's barrier is from single points on the deciding structures, at 520 eV with one mean-value k-point. HSE06's adds to each of those the change from r²SCAN to HSE06 in the 216-site cell, where both relaxed the forms and the bands. That change is first tried in 96 sites, but this defect distorts too much of so small a cell. HSE06 had no search of its own. The barrier has no spin polarisation. Single points at 420 eV, with the searches' k-points, then tested the lowest form and the highest saddle against r²SCAN's triplet and, if that lay under 2.5 eV above, against a start with opposite spins. Warnings about magnetism can come from those. A charged cell has a uniform background, and no correction, which would nearly cancel in a barrier. There is no zero-point, thermal, spin–orbit or added dispersion term.", "known_errors": "Against measured barriers of interstitials, r²SCAN missed 13 in covalent semiconductors, mostly silicon, by 0.11 eV on average (at worst 0.75 too low); 5 of H, Li and He in TiO₂, SnO₂ and In₂O₃ by 0.42 eV on average (at worst 1.15 too low); and 10 loosely measured ones, most in nitrides, by 0.43 eV on average (at worst 1.15 too low). HSE06 did about as well. None was of a halogen or in HfO₂, ZrO₂ or Al₂O₃, and a measured barrier can include trapping or be along a harder direction. The search can miss a lower form or path. A second one, with other random starts and twice the effort, moved 3 of 97 barriers by over 0.1 eV. VASP, on the same structures, came within 0.02 eV of 18 r²SCAN barriers of closed-shell defects in hosts with a gap, on average, and 0.11 at worst.", "doubts": ["Some of these results are doubtful; see the notes after them."], "migration_barrier_eV": {"r2SCAN": 1.48, "HSE06": 1.44}, "r2SCAN_barrier_is_for_travel": "in all three dimensions", "directions": {"about": "These are r²SCAN's as relaxed, and those by extent count from form A. Directions and planes are in the conventional cell, and stand for their equivalents, which together may span more dimensions than one path does. All but the lowest had a lighter search, and so are upper bounds.", "r2SCAN_barriers_by_extent_of_travel_eV": {"in all three dimensions": 1.48}}, "path": {"about": "Structures and energies here are r²SCAN's as relaxed, before the final single points, and energies count from form A. A letter stands for all of a form's copies by symmetry, and a hop may be taken either way. Up to five of the lowest forms are listed, with those on the path. Other atoms than those named may lie well off their sites.", "forms": {"A": {"r2SCAN_energy_eV": 0.0, "is": "N on a site of O, with a displaced O atom 2.6 Å from it. Nearest to the guest are 4 Zr at 2.04 to 2.29 Å."}, "B": {"r2SCAN_energy_eV": 0.13, "is": "N 0.3 Å from a site of O, with a displaced O atom 2.5 Å from it. Nearest to the guest are 4 Zr at 2.07 to 2.28 Å and 2 O at 2.55 to 2.56 Å."}, "C": {"r2SCAN_energy_eV": 0.86, "is": "N between the sites. Nearest to the guest are 5 Zr at 2.30 to 2.32 Å, 8 O at 2.42 to 2.56 Å and 1 Zr at 2.76 Å."}, "D": {"r2SCAN_energy_eV": 0.97, "is": "N between the sites. Nearest to the guest are 3 Zr at 2.13 to 2.17 Å, 4 O at 2.42 to 2.59 Å and 1 Zr at 2.46 Å."}, "E": {"r2SCAN_energy_eV": 4.47, "is": "N 0.6 Å from a site of O, with a displaced O atom 1.5 Å from it. Nearest to the guest are 1 O at 1.46 Å."}}, "hops": [{"hop": 1, "between": ["B", "C"], "largest_moves": "N by 2.2 Å and O by 2.1 Å", "r2SCAN_energies_along_it_eV": [0.13, 0.22, 0.33, 1.11, 1.48, 1.14, 0.99, 0.92, 0.86], "is_the_highest": true}, {"hop": 2, "between": ["B", "B"], "largest_moves": "O by 0.4 Å, O by 0.4 Å, O by 0.4 Å, O by 0.3 Å, O by 0.3 Å and O by 0.3 Å", "r2SCAN_energies_along_it_eV": [0.13, 0.16, 0.17, 0.16, 0.13]}], "a_sequence_of_hops_that_repeats": [1, 1, 2], "at_the_highest_saddle": "Nearest to the guest are 3 Zr at 2.00 to 2.11 Å and 2 O at 2.42 to 2.48 Å.", "r2SCAN_top_of_the_lowest_path_found_that_passes_through_A_as_relaxed_eV": 1.61}, "r2SCAN_as_relaxed_by_sites_in_the_supercell_eV": {"96": 1.64, "216": 1.48, "96, for the larger cell's form and saddle": 1.64}, "structures": {"about": "The cells are the host's r²SCAN ones. The atoms are those within 4.5 Å of the guest, in Å from it, as r²SCAN relaxed them. The saddle needn't lie beside the lowest form.", "space_group": "P4_2/nmc (137)", "conventional_cell_ang": [[3.601, 0.0, 0.0], [0.0, 3.601, 0.0], [0.0, 0.0, 5.227]], "supercell_ang": [[10.803, 0.0, 10.454], [0.0, 10.803, 10.454], [-10.803, 0.0, 10.454]], "lowest_form": ["N 0.00 0.00 0.00", "Zr 0.08 -1.75 -1.04", "Zr 0.06 1.72 -1.09", "Zr -1.64 0.23 1.42", "Zr 1.59 0.04 1.64", "O 0.07 1.85 1.79", "O -1.84 -1.77 0.64", "O 1.94 -1.73 0.52", "O 0.07 -0.02 -2.68", "O 2.20 1.62 0.44", "O -0.13 -0.32 2.77", "O -2.01 1.99 0.40", "O -1.74 -1.82 -2.05", "O -1.72 1.78 -2.15", "O 1.86 1.79 -2.12", "O 1.87 -1.80 -2.11", "O 0.08 -3.55 0.00", "O -3.55 0.03 -0.03", "O 0.20 3.55 -0.08", "O 4.04 -0.06 -0.19", "Zr -1.75 0.00 -3.68", "Zr -3.52 -1.80 -1.01", "O 1.83 -1.86 3.15", "Zr 1.82 3.36 1.46", "O 1.93 1.66 3.20", "Zr -3.55 1.82 -1.12", "Zr 1.87 -0.01 -3.72", "O -1.80 1.95 3.21", "Zr -1.48 3.54 1.68", "Zr 3.67 -1.83 -1.08", "Zr 3.71 1.75 -1.10", "Zr -1.73 -3.57 1.60", "Zr 1.87 -3.54 1.53", "O -3.41 -0.03 2.63", "O -1.76 -2.21 3.32", "O 3.62 -0.11 2.49", "O -3.54 0.00 -2.64", "Zr 0.07 1.75 4.09", "O 0.07 -3.65 -2.63"], "highest_saddle": ["N 0.00 0.00 0.00", "Zr -0.90 1.45 1.04", "Zr 0.77 -0.39 -1.84", "Zr -0.74 -1.88 0.62", "O -1.01 -1.61 -1.51", "O -1.13 -0.39 2.17", "O 0.81 2.37 0.11", "O 1.14 -2.40 -0.23", "O 2.60 -0.13 -0.69", "O -2.59 1.36 -0.21", "O 0.76 1.55 2.54", "Zr 2.52 1.63 0.80", "O 0.80 1.56 -2.63", "O 0.98 -1.95 2.43", "Zr -2.71 -0.35 -1.80", "O 2.74 -0.08 1.96", "Zr 2.69 -1.87 0.98", "O -2.75 -2.06 0.00", "O -0.91 -0.23 -3.44", "Zr 0.76 -0.23 3.58", "O 1.05 -2.17 -2.94", "Zr 0.82 3.41 -1.71", "O -1.06 3.67 -0.80", "O -2.77 1.57 2.46", "O -1.02 3.45 1.96", "O -2.65 1.50 -2.81", "O -0.85 -4.02 -0.63", "O -0.95 -3.68 1.96", "O 2.67 -0.23 -3.34", "Zr 0.91 -3.86 -1.77"]}, "notes_on_the_results": {"doubts": ["With this defect the whole of the smaller supercell can distort from the tetragonal structure, and fall in r²SCAN by 1.6 eV. The barrier is for a host that doesn't, and since the search sets aside any path on which it does, a lower one is likelier than usual."]}, "warnings_in_any_run_including_those_set_aside": {"cutoff_below_recommended": "The cutoff of 420 eV is below the recommended 500 eV.", "changed_orbitals": "An atom's p, d or f electrons moved to other orbitals or atoms between two SCF runs.", "neb_end_point": "The last end point is at least 1.274 eV higher than another geometry on the same side of the energy maximum, so the barrier from this end point is underestimated."}, "run_times": ["a first look at one charge, with several r²SCAN relaxations side by side, in our DFT code (97 atoms): 418 s on 16 vCPUs (AMD EPYC).", "a stretch of the search, which is many r²SCAN relaxations and elastic bands, in our DFT code, 3 runs (97 to 217 atoms): 2,948 to 6,285 s each on 16 vCPUs (AMD EPYC).", "r²SCAN single point, in our DFT code, 2 runs (97 atoms): 22 to 24 s each on 16 vCPUs (AMD EPYC).", "r²SCAN single point, at the higher cutoff and on the finer mesh, in our DFT code, 4 runs (217 atoms): 52 to 61 s each on 16 vCPUs (AMD EPYC).", "relaxations in r²SCAN and then in HSE06, in our DFT code, 2 runs (97 atoms): 96 to 170 s each on 16 vCPUs (AMD EPYC).", "elastic bands in r²SCAN and then in HSE06, with their ends' relaxations, in our DFT code, 2 runs (97 atoms): 834 to 1,064 s each on 16 vCPUs (AMD EPYC).", "HSE06 single point, in our DFT code (97 atoms): 64 s on 16 vCPUs (AMD EPYC).", "r²SCAN single points that test a closed shell against spin-polarised states, in our DFT code, 3 runs (97 to 217 atoms): 55 to 154 s each on 16 vCPUs (AMD EPYC).", "relaxations in r²SCAN and then in HSE06, in the larger supercell, in our DFT code, 2 runs (217 atoms): 175 to 178 s each on 16 vCPUs (Intel Xeon).", "elastic bands in r²SCAN and then in HSE06, with their ends' relaxations, in the larger supercell, in our DFT code, 2 runs (217 atoms): 964 to 1,824 s each on 16 vCPUs (Intel Xeon).", "HSE06 single point, in the larger supercell, in our DFT code (217 atoms): 292 s on 16 vCPUs (Intel Xeon)."]}